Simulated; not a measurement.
{"formula": "Rb2GeCl4F2", "space_group": "C2/m", "property": "refractive index and optical absorption", "method": {"name": "r²SCAN+rVV10 by independent particles, moved to HSE06's gap, without excitons, local fields, phonons or spin–orbit coupling", "program": "dft", "known_error": "In our tests on 54 crystals with direct gaps over 1.2 eV, it missed the refractive index measured below the gap by 3% on average, while Abbe numbers were about a quarter too high, and absorption near the edge was often only half the measured."}, "notes": ["The onsets rest on HSE06's gap, which is too narrow in such halides, and leave out excitons, which lower a real edge and so take back part of that error. In our tests on five, that gap lay from 1.5 eV under the measured edge of absorption to 0.3 above it.", "The remaining notes are on the crystal's structure and ground state.", "The gap of a halide in r²SCAN+rVV10 is typically 25 to 35% too narrow, by our tests."], "values": {"refractive_index_at_long_wavelengths": 1.64, "electronic_permittivity": 2.68, "refractive_index_at_589_nm": 1.66, "refractive_index_at_589_nm_by_polarisation": {"nearly perpendicular to the bc plane": 1.6, "at 7° from c": 1.68, "along b": 1.68}, "birefringence_at_long_wavelengths": 0.077, "birefringence_at_589_nm": 0.086, "abbe_number": 49, "onset_of_direct_absorption_at_1_per_μm_eV": 5.16, "onset_above_band_gap_eV": 0.65, "onset_of_direct_absorption_at_10_per_μm_eV": 5.73, "direct_absorption_at_589_nm_per_μm": 0, "efficiency_of_an_ideal_solar_cell_0.5_μm_thick_by_direct_absorption_percent": 0.0}, "structure": {"cell": {"a": 11.521, "b": 6.83, "c": 6.88, "beta": 126.59}, "sites": [["Rb", "4i", 0.2493, 0, 0.7103], ["Ge", "2a", 0, 0, 0], ["Cl", "8j", 0.0254, 0.2381, 0.7905], ["F", "4i", 0.1922, 0, 0.2336]], "relaxed_in": "r²SCAN+rVV10", "starting_structure": "a calculated one from the Alexandria database"}, "ground_state": {"method": "r²SCAN+rVV10", "program": "dft", "energy_above_hull_meV_per_atom": 33, "magnetic_order": "none"}, "notes_on_the_results": {"notes": ["Every transition is moved up by 0.97 eV, which makes the least direct gap 4.51 eV, as in HSE06. That is also its band gap.", "The transition across r²SCAN+rVV10's least direct gap, at Γ, is forbidden or nearly so: its Kane energy 2|p|²/m is under 0.01 eV. The first transition at that point whose mean Kane energy is 1 eV or more lies 2.11 eV higher.", "Direct absorption that is under 1 per μm, but can still matter in a thick piece, begins at the least direct gap of 4.51 eV.", "Some polarisation reaches 1 per μm at 5.11 eV, and at 5.65 eV all of them do, a spread of 0.54 eV. The first polarisation lies along b and the last nearly perpendicular to the bc plane, 90° apart.", "Up to 12 eV, the mean ε₂, smoothed by 0.1 eV, has peaks of 0.69 at 5.8 eV, 1.6 at 7.4 eV, 4.3 at 9.6 eV and 4.6 at 10.9 eV."]}, "run_times": {"this_property": ["HSE06 single point with band energies (9 atoms, 3×3×3 k-mesh, bands at 4 k-points): 9 s on 16 vCPUs (Intel Xeon).", "r²SCAN+rVV10 single point with independent-particle optics (9 atoms, 72 k-points, 36-point k-mesh for the optics, 78 bands, k·p interpolation between the k-points): 22 s on 4 vCPUs (Intel Xeon).", "r²SCAN+rVV10 single point with independent-particle optics (9 atoms, 72 k-points, 1 k-point for the optics, 21 empty bands): 28 s on 4 vCPUs (Intel Xeon).", "Together these used 5.7 vCPU-minutes."]}}